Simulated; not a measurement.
{"formula": "Sr2CuGaO3S", "space_group": "P4/nmm", "property": "point defect", "of": {"defect": "interstitial H"}, "method": {"name": "r²SCAN supercell at one k-point, searched from several starting structures in PBEsol, corrected for its size, and set against HSE06's band edges", "program": "VASP 6.6.1, with our DFT code for the band edges and the permittivity, and pydefect 0.10.1 for the correction", "known_error": "Hydrogen's levels were 0.07 eV from measured ones on average in eight semiconductors; formation energies were 0.5 eV off for Schottky and Frenkel pairs, nearly all in halides, and a like calculation of neutral oxygen vacancies was 0.8 eV off."}, "notes": ["Charges from +1 to −1 were calculated, in a supercell of 128 atoms whose images lie 10.9 Å apart. There, at one mean-value k-point, away from Γ, VASP relaxed 14 defect structures with PBEsol, and then, with r²SCAN, the best at each charge that the defect held. A relaxation stops, often at its first step in the second functional, once it is predicted to gain under 4 meV more in the first or 8 meV in the second, and that gain is counted. One that runs out of steps may have up to 50 meV left. The size correction (after Kumagai and Oba) uses a static permittivity of 13.2 to 16.0 by axis.", "H₂ and O₂ are taken as no richer than at 1000 K and 1 bar, and all else is at 0 K. Steam and hydrogen's other gaseous compounds are counted only as solids at 0 K, so in a crystal that hydrogen reduces easily the true formation energy is higher.", "Only its likeliest places were calculated, so a lower one may have been missed. Only the nearest neighbours are listed, so longer bonds may be left out.", "The remaining notes are on the crystal's structure and ground state.", "r²SCAN puts Cu's and Ag's filled d levels too high, so such a compound's gap is typically 0.8 to 1.5 eV too narrow, and can close."], "values": {"host_band_gap_eV": 2.06, "stable_charges": [1, -1], "transition_levels": [{"charges": "+1/-1", "above_valence_band_eV": 1.27, "below_conduction_band_eV": 0.79}], "formation_energy_with_fermi_level_at_valence_band_top_eV": {"+1": 0.78, "0": 2.59, "-1": 3.32}, "formation_energy_with_fermi_level_in_mid_gap_eV": 1.81, "growth_for_these_energies": {"favours_the_defect": "most", "chemical_potentials_from_elements_at_0_K_eV": {"H": -0.75}, "in_equilibrium_with": ["the phases into which the crystal would decompose, in its place", "solid SrS from the Materials Project", "solid Sr₂Ga₂O₅ from the Materials Project", "solid SrSO₄ from the Materials Project", "solid Sr₃Ga₄O₉ from the Materials Project", "solid Sr(OH)₂ from the Materials Project"]}}, "structure": {"origin_choice": 2, "cell": {"a": 3.858, "c": 15.749}, "sites": [["Sr", "2c", 0.25, 0.25, 0.1843], ["Sr", "2c", 0.25, 0.25, 0.4133], ["Cu", "2a", 0.75, 0.25, 0], ["Ga", "2c", 0.25, 0.25, 0.6884], ["O", "2c", 0.25, 0.25, 0.5693], ["O", "4f", 0.75, 0.25, 0.2884], ["S", "2c", 0.25, 0.25, 0.9099]], "relaxed_in": "r²SCAN", "starting_structure": "a calculated one from the Materials Project"}, "ground_state": {"method": "r²SCAN", "program": "our DFT code", "energy_above_hull_meV_per_atom": 15, "magnetic_order": "none"}, "notes_on_the_results": {"notes": ["Aligned by the mean electrostatic potential, HSE06's valence-band top lies 0.69 eV below r²SCAN's, and its conduction-band bottom 0.18 eV above r²SCAN's, whose gap is 1.19 eV with the supercell's settings. Unless it is said below, a deep level stays put while those edges move, so its depth changes by that edge's shift.", "The level (+1/−1) takes more than one electron at once (negative U), and there the charge 0 lies 0.54 eV higher.", "At a charge of +1, it has 1 O at 0.97 Å. At a charge of −1, it has 1 Ga at 1.59 Å.", "These energies put the crystal 15 meV per atom above its competing phases of other formulas, which is within the functional's error, so it is taken as level with them, which narrows the chemical potentials' range or fixes them. From H₂ gas at 1000 K and 1 bar, whatever else that would form, H⁺ costs 0.74 eV with the Fermi level at the valence-band top."]}, "run_times": {"this_property": ["Our DFT code, r²SCAN single point (16 atoms, 36 k-points): 10 s on 4 vCPUs (AMD EPYC).", "Our DFT code, HSE06 single point (16 atoms, 98 k-points): 77 s on 16 vCPUs (AMD EPYC).", "Our DFT code, r²SCAN single point with band energies (16 atoms, 98 k-points, bands at 4 k-points): 14 s on 4 vCPUs (AMD EPYC).", "Our DFT code, r²SCAN DFPT Γ-point phonons, permittivity and Born charges with their ground state (16 atoms, 98 k-points, further k-points of its own for the field's response): 64 s on 16 vCPUs (AMD EPYC).", "pydefect, finite-size charge corrections, 15 runs: 2 to 3 s each on 4 vCPUs (AMD EPYC), summing to 38 s.", "Its runs, timed or not, include those on the perfect crystal, and any on an element, but not those behind its hull of competing phases."]}}